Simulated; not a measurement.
{"formula": "TiNbI6", "space_group": "C2/m", "property": "band gap", "method": {"name": "HSE06, without phonons or spin–orbit coupling", "program": "dft", "known_error": "In our tests on 44 magnetic insulators of 3d metals, HSE06 missed the measured gap, mostly an edge of absorption, by 0.7 eV on average, and was usually too wide."}, "notes": ["The least direct gap is taken within one spin.", "Spin–orbit coupling, which is left out, may narrow this gap.", "In our tests on 207 iodides, it took 0.2 eV off the gap in the median, and up to 0.5.", "HSE06 can hold up moments and open a false gap in a compound that is really a metal, as many with one d electron or a mixed valence are.", "An atomic sphere holds only a third to three quarters of a 4d or 5d ion's spin.", "Coordinates of k are in the reciprocal axes of the conventional cell.", "The remaining notes are on the crystal's structure and ground state.", "r²SCAN+U+rVV10 can choose the wrong magnetic order, or give one to a crystal that really has none.", "With a U, an order of the d orbitals can distort a crystal far more than it really does."], "structure": {"cell": {"a": 7.172, "b": 12.38, "c": 13.313, "beta": 90.5}, "sites": [["Ti", "2a", 0, 0, 0], ["Ti", "2c", 0, 0, 0.5], ["Nb", "4i", 0.0038, 0, 0.2473], ["I", "4i", 0.3173, 0, 0.6247], ["I", "4i", 0.323, 0, 0.1204], ["I", "8j", 0.1597, 0.1603, 0.8771], ["I", "8j", 0.1608, 0.1599, 0.3723]], "relaxed_in": "r²SCAN+U+rVV10 (U = 1.4 eV on Ti)", "starting_structure": "a calculated one from the Open Quantum Materials Database"}, "values": {"band_gap_eV": 0.99, "gap_type": "indirect, but nearly direct", "valence_top_at": "zone-boundary point k = (0.5, 0.5, 0)", "conduction_bottom_at": "zone-boundary point k = (0, 1, 0)", "least_direct_gap_eV": 1.0, "least_direct_gap_at": "zone-boundary point k = (0, 1, 0)", "band_gap_with_spin_orbit_eV": null, "sizes_of_the_largest_moments_within_atomic_spheres_μB": {"Nb": 1.32, "Ti": 1.04}}, "ground_state": {"method": "r²SCAN+U+rVV10", "program": "dft", "energy_above_hull_meV_per_atom": 38, "band_gap_eV": 0.18, "band_gap_with_spin_orbit_eV": 0.17, "magnetic_order": "ferrimagnetic"}, "notes_on_the_results": {"notes": ["Both edges belong to the majority spin.", "HSE06 with spin–orbit coupling isn't set up here for magnets. The change that the coupling makes in r²SCAN+U+rVV10 would leave a gap of 0.98 eV, but what it does to this partly filled shell there needn't hold in HSE06.", "The remaining notes are on the crystal's structure and ground state.", "The crystal's structure is within 0.1 Å of space group P-31m.", "The crystal's relaxation began in space group P-31m with 8 atoms in the primitive cell, and didn't keep that symmetry."]}, "run_times": {"this_property": ["HSE06 single point with band energies, 3 runs (16 atoms, 18 k-points, spin-polarised): from 1.9 min to 2.7 min (both of those: bands at 4 k-points) on 32 vCPUs (Intel Xeon), summing to 7.0 min.", "PBEsol+U single point, 2 runs (16 atoms, 4 k-points, spin-polarised): 12 to 14 s each on 4 vCPUs (Intel Xeon).", "PBEsol+U search for the lowest filling of the orbitals (16 atoms, 4 k-points, spin-polarised, light settings): 6.8 min on 4 vCPUs (Intel Xeon).", "Together these used 4.2 vCPU-hours."]}}